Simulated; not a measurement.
{"formula": "K2MgMo2O8·2H2O", "space_group": "P-1", "property": "large polarons", "method": {"name": "r²SCAN, by Fröhlich's model and Feynman's solution of it, from the band masses, the Born charges and the vibrations at Γ", "program": "dft", "known_error": "In our tests on six simple semiconductors and halides, the electrons' coupling lay within 20% of the value that follows from measurements in five (listed by Devreese, arXiv:cond-mat/0004497) and was half of it in CuCl (whose measured phonon we took from memory), and holes, edges of d or f bands and compounds of Pb, Bi or Po weren't tested."}, "notes": ["Masses are in electron masses, at the polar phonons' energy from each band edge, and α is the Fröhlich coupling. The model leaves out short-range forces, which can trap a carrier whatever its α.", "Here k is in the reciprocal vectors of the cell that is given.", "The remaining notes are on the crystal's structure and ground state.", "In a wide-gap oxide of Ti, V, Nb, Ta, Mo or W, the gap in r²SCAN is typically 0 to 15% below the measured edge of absorption, by our tests."], "caution": "Some of these results are doubtful; see the notes after them.", "values": {"electron_frohlich_coupling": 5.91, "electron_polaron_binding_meV": null, "electron_polaron_mass_m_e": null, "hole_frohlich_coupling": null, "hole_polaron_binding_meV": null, "hole_polaron_mass_m_e": null, "mean_longitudinal_polar_phonon_meV": 56}, "structure": {"cell": {"a": 5.862, "b": 6.486, "c": 7.7, "alpha": 110.9, "beta": 96.28, "gamma": 109.25}, "sites": [["K", "2i", 0.3383, 0.7108, 0.2425], ["Mg", "1a", 0, 0, 0], ["Mo", "2i", 0.3281, 0.6634, 0.7619], ["O", "2i", 0.0515, 0.986, 0.2672], ["O", "2i", 0.1007, 0.7055, 0.8917], ["O", "2i", 0.2378, 0.3507, 0.6255], ["O", "2i", 0.3547, 0.8128, 0.613], ["O", "2i", 0.3783, 0.2318, 0.0722], ["H", "2i", 0.0745, 0.1317, 0.7041], ["H", "2i", 0.123, 0.1314, 0.389]], "relaxed_in": "r²SCAN", "starting_structure": "a calculated one from the Materials Project"}, "ground_state": {"method": "r²SCAN", "program": "dft", "energy_above_hull_meV_per_atom": 0, "magnetic_order": "none"}, "notes_on_the_results": {"notes": ["ε∞ is 2.70 and ε₀ is 5.72, and 1/ε∞ − 1/ε₀, as a mean over directions, is 0.195. The longitudinal polar modes that screen most lie between 19 and 118 meV. One mean stands for them only roughly.", "Electrons, at Γ: the conductivity mass is 3.0, and α uses ⟨√m⟩² = 3.3. Summed over the polar modes, α is 5.91, and with a mean phonon of 56 meV the length √(ħ/2mω) is 4.5 Å. The polaron is bound by 370 meV, and its mass is 32. With the band's anisotropy, the coupling is taken to add to the polaron's mass as α = 6.63 would in a round band. By direction and band, the masses run from about 2.0 to 8.5 or more, so one mass stands for them only roughly. The polaron's binding and mass count as no value, since so strongly coupled a carrier may well trap itself and hop, which a large polaron's model doesn't describe. Another valley at a point near k = (0.39, −0.35, 0.1), 0.10 eV further from the gap, is left out.", "Holes, at the zone-boundary point k = (0, 0, 0.5): the conductivity mass is 6.5, and α uses ⟨√m⟩² = 9.2. Summed over the polar modes, α is 9.81, and with a mean phonon of 57 meV the length √(ħ/2mω) is 2.7 Å. The polaron is bound by 743 meV, and its mass is 4000. With the band's anisotropy, the coupling is taken to add to the polaron's mass as α = 14.16 would in a round band. By direction and band, the masses run from about 2.6 to 36 or more, so one mass stands for them only roughly. The polaron's binding and mass are unsure, since so strongly coupled a carrier may well trap itself and hop, which a large polaron's model doesn't describe. None of these numbers for the holes counts as a value, since in r²SCAN another valley at the zone-boundary point k = (0, 0.5, −0.5), or a flat stretch of the band, lies within 0.05 eV of their edge, and the model leaves that out.", "The remaining notes are on the crystal's structure and ground state.", "Learned potentials relaxed some other structures of this formula and put them higher, and DFT didn't calculate them, so one may still be lower."]}, "run_times": {"this_property": ["r²SCAN DFPT Γ-point phonons, permittivity and Born charges with their ground state (19 atoms, 48 k-points, further k-points of its own for the field's response): 37 s on 16 vCPUs (AMD EPYC).", "r²SCAN single point with band energies, 5 runs (19 atoms, 48 k-points): from 6 s (bands at 30 k-points) to 14 s (bands at 189 k-points) on 16 vCPUs (AMD EPYC), summing to 48 s.", "r²SCAN single point with band energies, 3 runs (19 atoms, 48 k-points, bands at 7 k-points): 12 to 16 s each on 4 vCPUs (AMD EPYC), summing to 41 s.", "Together these used 25 vCPU-minutes."]}}